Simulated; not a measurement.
{"formula": "La2Pd3ZnP4", "space_group": "P-4m2", "property": "electric field gradients and quadrupole couplings", "method": {"name": "r²SCAN", "program": "dft", "known_error": "In our tests on 74 crystals, 83 quadrupole couplings of various elements lay typically 10% from the measured ones, and within 25% four times in five, though small ones can be far off."}, "notes": ["The gradients are for atoms at rest. Vzz is the tensor's principal value of largest size. A coupling is the size of eQVzz/h, for the isotope's tabulated quadrupole moment Q (Stone, IAEA, INDC(NDS)-0833, 2021). A site's number counts its element's sites in the structure's order."], "caution": "Some of these results are doubtful; see the notes after them.", "structure": {"cell": {"a": 4.342, "c": 9.637}, "sites": [["La", "2g", 0, 0.5, 0.2589], ["Pd", "1a", 0, 0, 0], ["Pd", "2g", 0, 0.5, 0.6112], ["Zn", "1b", 0.5, 0.5, 0], ["P", "1c", 0.5, 0.5, 0.5], ["P", "1d", 0, 0, 0.5], ["P", "2g", 0, 0.5, 0.8653]], "relaxed_in": "r²SCAN", "starting_structure": "a calculated one from the Alexandria database"}, "values": {"sites": {"La": {"Vzz_1e21_V_per_m2": 1.92, "asymmetry": 0.47, "Vzz_axis": "at right angles to c", "isotope": "139La", "quadrupole_coupling_size_MHz": 9.59, "highest_NQR_line_MHz": 2.01}, "Pd1": {"Vzz_1e21_V_per_m2": null}, "Pd2": {"Vzz_1e21_V_per_m2": null}, "Zn": {"Vzz_1e21_V_per_m2": -0.67, "asymmetry": 0.0, "isotope": "67Zn", "quadrupole_coupling_size_MHz": 1.96, "highest_NQR_line_MHz": 0.589}, "P1": {"Vzz_1e21_V_per_m2": -5.0, "asymmetry": 0.0}, "P2": {"Vzz_1e21_V_per_m2": -4.88, "asymmetry": 0.0}, "P3": {"Vzz_1e21_V_per_m2": -2.32, "asymmetry": 0.39}}}, "ground_state": {"method": "r²SCAN", "program": "dft", "energy_above_hull_meV_per_atom": 85, "magnetic_order": "none"}, "notes_on_the_results": {"notes": ["In 10²¹ V/m², Vzz comes out as −1.03 (asymmetry 0.00) at Pd1 and +1.35 (asymmetry 0.74) at Pd2. That isn't given as a value, since it's what is left of large parts that cancel, on which our codes have disagreed.", "At Zn, P1, P2 and P3, a coarser mesh of k-points may change the gradient by up to a quarter, or by 0.04 × 10²¹ V/m² where it is small."]}, "run_times": {"this_property": ["r²SCAN single point with electric field gradients (10 atoms, 2,250 k-points): 26 s on 16 vCPUs (AMD EPYC).", "r²SCAN single point with electric field gradients (10 atoms, 1,024 k-points): 70 s on 4 vCPUs (AMD EPYC).", "Together these used 12 vCPU-minutes."]}}